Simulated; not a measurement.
{"formula": "Ho3Ag4Sn4", "space_group": "Immm", "property": "phonon spectrum", "method": {"name": "harmonic phonons by finite displacements in r²SCAN", "program": "Our DFT code for the forces and phonopy 4.13 for the interpolation, with our own scripts for the force constants and sums", "known_error": "In our tests of r²SCAN, 11 of 136 crystals with a measured structure had an imaginary mode, and in 7 crystals whose lowest mode was at 20i to 73i cm⁻¹, VASP's lay within 9 cm⁻¹ of it."}, "notes": ["The electrons are smeared by 0.15 eV, which weakens any anomaly that comes from the Fermi surface.", "The zone's boundary is listed only where a wave doubles the cell.", "The k-points can move a metal's low modes far: in our tests a denser mesh raised one by half in one metal, and made a large imaginary one real in another.", "A negative frequency is an imaginary one.", "Wavevectors q are in the reciprocal axes of the conventional cell.", "Our tests of these vibrations against measurement had no crystal with a partly filled 4f shell in the core.", "The values leave out spin–orbit coupling.", "The remaining notes are on the crystal's structure and ground state.", "Ho is calculated as trivalent, with its 4f electrons held in the core, so their moment and levels are left out. Its PAW file is pslibrary's, regenerated with an added f projector that was set by agreement with VASP.", "r²SCAN puts grey tin, the reference for Sn, about 0.1 eV per atom too far below white tin, the metal (against the real difference in Mehl et al., arXiv:2010.07168). So a metal's formation energy can be about 0.1 eV too high for each Sn atom, as our fit to measured intermetallics also finds, with a wide scatter. That changes its energy above the hull only where elemental Sn is a competing phase.", "The ground state's values with spin–orbit coupling are our DFT code's without it, plus the changes that VASP finds in r²SCAN, since our DFT code can't add it with our PAW files that hold 4f electrons in the core."], "caution": "Some of these results are doubtful; see the notes after them.", "structure": {"cell": {"a": 4.536, "b": 7.322, "c": 15.165}, "sites": [["Ho", "2a", 0, 0, 0], ["Ho", "4j", 0.5, 0, 0.3715], ["Ag", "8l", 0, 0.3013, 0.3281], ["Sn", "4h", 0, 0.1958, 0.5], ["Sn", "4i", 0, 0, 0.2142]], "relaxed_in": "r²SCAN", "starting_structure": "a calculated one from the Materials Project"}, "values": {"has_imaginary_modes": null, "highest_frequency_cm-1": 194, "optical_frequencies_at_gamma_cm-1": [-19, 36, 48, 49, 71, 73, 76, 81, 88, 90, 93, 94, 95, 96, 98, 102, 102, 123, 124, 127, 131, 135, 148, 149, 158, 172, 179, 181, 182, 188], "frequencies_at_zone_boundary_cm-1": {"q = (1/2, 0, 1/2)": [-21, 21, 51, 56, 66, 72, 72, 77, 79, 80, 81, 84, 84, 88, 88, 92, 99, 100, 108, 115, 118, 120, 121, 126, 143, 145, 160, 162, 170, 171, 179, 189, 194], "q = (1/2, 1/2, 0)": [26, 37, 38, 53, 57, 63, 64, 68, 69, 75, 87, 87, 87, 90, 90, 95, 104, 105, 107, 113, 114, 121, 127, 128, 142, 143, 162, 165, 168, 173, 181, 188, 192], "q = (0, 1/2, 1/2)": [31, 39, 40, 40, 48, 54, 57, 68, 68, 69, 80, 83, 84, 87, 91, 91, 95, 100, 103, 107, 112, 118, 120, 134, 140, 141, 156, 158, 169, 180, 181, 183, 183], "q = (0, 0, 1)": [33, 33, 35, 38, 42, 47, 58, 68, 74, 75, 81, 86, 87, 87, 91, 97, 99, 99, 100, 102, 103, 121, 123, 127, 142, 147, 158, 158, 173, 178, 179, 182, 188]}, "dispersion_cm-1": {"(ζ, 0, 0)": {"ζ = 0": [-19, 0, 0, 0, 36, 48, 49, 71, 73, 76, 81, 88, 90, 93, 94, 95, 96, 98, 102, 102, 123, 124, 127, 131, 135, 148, 149, 158, 172, 179, 181, 182, 188], "ζ = 1/3*": [-26, 28, 39, 59, 65, 66, 70, 72, 73, 83, 84, 86, 87, 88, 89, 90, 95, 98, 101, 116, 117, 121, 123, 129, 138, 151, 156, 158, 171, 173, 181, 184, 194], "ζ = 1/2": [-15, 14, 45, 67, 67, 69, 70, 73, 79, 80, 83, 84, 84, 89, 90, 91, 98, 100, 108, 116, 117, 120, 120, 127, 143, 145, 160, 162, 170, 171, 179, 189, 194], "ζ = 1": [33, 33, 35, 38, 42, 47, 58, 68, 74, 75, 81, 86, 87, 87, 91, 97, 99, 99, 100, 102, 103, 121, 123, 127, 142, 147, 158, 158, 173, 178, 179, 182, 188]}, "(0, ζ, 0)": {"ζ = 0": [-19, 0, 0, 0, 36, 48, 49, 71, 73, 76, 81, 88, 90, 93, 94, 95, 96, 98, 102, 102, 123, 124, 127, 131, 135, 148, 149, 158, 172, 179, 181, 182, 188], "ζ = 1/2": [25, 39, 41, 41, 48, 55, 65, 66, 68, 71, 73, 83, 84, 85, 91, 94, 94, 98, 107, 109, 112, 113, 120, 135, 139, 142, 156, 158, 169, 180, 181, 183, 183], "ζ = 1": [33, 33, 35, 38, 42, 47, 58, 68, 74, 75, 81, 86, 87, 87, 91, 97, 99, 99, 100, 102, 103, 121, 123, 127, 142, 147, 158, 158, 173, 178, 179, 182, 188]}, "(0, 0, ζ)": {"ζ = 0": [-19, 0, 0, 0, 36, 48, 49, 71, 73, 76, 81, 88, 90, 93, 94, 95, 96, 98, 102, 102, 123, 124, 127, 131, 135, 148, 149, 158, 172, 179, 181, 182, 188], "ζ = 1/2": [17, 20, 33, 35, 41, 46, 47, 58, 70, 80, 87, 87, 88, 91, 91, 97, 97, 97, 102, 103, 110, 123, 125, 128, 139, 147, 154, 158, 173, 179, 180, 181, 188], "ζ = 1": [33, 33, 35, 38, 42, 47, 58, 68, 74, 75, 81, 86, 87, 87, 91, 97, 99, 99, 100, 102, 103, 121, 123, 127, 142, 147, 158, 158, 173, 178, 179, 182, 188]}}, "density_of_states": {"bin_width_cm-1": 10, "percent_of_modes": [0, 1, 2, 4, 5, 4, 7, 7, 12, 10, 6, 6, 6, 4, 4, 4, 4, 5, 7, 2], "percent_imaginary": 0.7}, "mean_frequency_cm-1": null, "zero_point_energy_meV_per_atom": null, "vibrational_entropy_J_per_K_mol_atoms": null, "isochoric_heat_capacity_J_per_K_mol_atoms": null}, "ground_state": {"method": "r²SCAN", "program": "our DFT code", "energy_above_hull_meV_per_atom": 17, "magnetic_order_without_4f_moments": "none"}, "notes_on_the_results": {"notes": ["The force constants are from frozen waves at 12 distinct wavevectors, on a superlattice that is at least 17 Å across. The softest waves were calculated again with more k-points. One more wave was calculated, where the interpolation was imaginary. 2 further waves were calculated apart, and the interpolation doesn't use them.", "It isn't settled whether any mode is imaginary. The lowest calculated mode is 21i cm⁻¹ at q = (1/2, 0, 1/2). That mode's stiffness is within the calculation's noise of zero. It has 55% of its kinetic energy on Ag, 35% on Sn and 10% on Ho.", "The sums over the modes don't count as values, since they need every mode to be real, which is in doubt. With every imaginary mode, which is 0.7% of all, taken as a real one of the same size, the sums over the zone give a mean frequency of 105 cm⁻¹, a zero-point energy of 19.5 meV per atom, and at 298 K an entropy of 45.2 and a heat capacity of 24.3 J/(K·mol of atoms).", "The dispersion's lines are in the reciprocal axes of the conventional cell, and run from Γ up to the wave that doubles the primitive cell. A point with * is interpolated, which is least sure for the lowest branches, and can make a real mode imaginary. A mode with * that lies below the lowest calculated one may be the interpolation's own error. Here the interpolation may well make the lowest modes too soft."]}, "run_times": {"this_property": ["Our DFT code, r²SCAN single point, 200 runs: from 21 s (11 atoms, 432 k-points) to 73 min (55 atoms, 192 k-points) on 16 vCPUs, summing to 34 h.", "phonopy, phonon spectrum and thermal properties from given force constants (11 atoms): 3 s on 4 vCPUs (AMD EPYC).", "phonopy, phonon density of states from given force constants (11 atoms): 1 s on 4 vCPUs (AMD EPYC).", "phonopy, phonon dispersion from given force constants (11 atoms): 1 s on 4 vCPUs (AMD EPYC).", "Together these used 550 vCPU-hours."]}}